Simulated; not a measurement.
{"formula": "Na3Er3TeS8", "space_group": "R-3m", "property": "effective masses", "method": {"name": "r²SCAN without spin–orbit coupling or phonons, as the bare bands' conductivity masses, averaged over each edge's carriers at 300 K", "program": "Our DFT code and BoltzTraP2 26.3.1", "known_error": "We have no test with 4f electrons in the core, and in our tests against HSE06 with spin–orbit coupling, r²SCAN's mean masses were 8% off for the electrons of 12 semiconductors and 13% off for the holes of nine, which were mostly too light."}, "notes": ["A carrier's mass is the harmonic mean over directions.", "The distance to the next band is the least at one k-point, among the states within 0.1 eV of the edge.", "Spin–orbit coupling on its heavy atoms can change the masses markedly.", "Real 4f levels, which are left out, can lie within the gap, and then take the place of a band edge.", "Coordinates of k are in the reciprocal axes of the conventional cell.", "The remaining notes are on the crystal's structure and ground state.", "Er is calculated as trivalent, with its 4f electrons held in the core, so their moment and levels are left out. Its PAW file is pslibrary's, regenerated with an added f projector that was set by agreement with VASP.", "The gap in r²SCAN is usually too narrow, but the 4f levels that are left out, above all Pr's and Tb's, can really lie inside a wide gap, and make the real one narrower still.", "The ground state's values with spin–orbit coupling are our DFT code's without it, plus the changes that VASP finds in r²SCAN, since our DFT code can't add it with our PAW files that hold 4f electrons in the core."], "structure": {"cell": {"a": 7.838, "c": 19.924}, "sites": [["Na", "9d", 0.5, 0, 0.5], ["Er", "9e", 0.5, 0, 0], ["Te", "3a", 0, 0, 0], ["S", "6c", 0, 0, 0.2584], ["S", "18h", 0.1638, 0.8362, 0.0742]], "relaxed_in": "r²SCAN", "starting_structure": "a calculated one from the Alexandria database"}, "values": {"electron_mass_mₑ": 0.49, "electron_masses_by_direction_mₑ": {"in the ab plane": 0.38, "along c": 1.1}, "electron_density_of_states_mass_mₑ": 0.93, "effective_density_of_conduction_states_at_300_K_per_cm3": 2.3e+19, "conduction_bottom_at": "zone-boundary point k = (0, 0, 1.5)", "distance_to_the_next_conduction_band_eV": 0.67, "hole_mass_mₑ": 1.1, "hole_masses_by_direction_mₑ": {"in the ab plane": 0.76, "along c": 4.4}, "hole_density_of_states_mass_mₑ": 5.2, "effective_density_of_valence_states_at_300_K_per_cm3": 3e+20, "valence_top_at": "near k = (0.2, 0.4, 1)", "distance_to_the_next_valence_band_eV": 0.72}, "ground_state": {"method": "r²SCAN", "program": "our DFT code", "energy_above_hull_meV_per_atom": 17, "magnetic_order_without_4f_moments": "none"}, "run_times": {"this_property": ["Our DFT code, r²SCAN single point with band energies, 2 runs (15 atoms, 3×3×3 k-mesh): 6 s (bands at 1 k-point) and 10 s (bands at 28 k-points) on 4 vCPUs (AMD EPYC).", "Our DFT code, r²SCAN single point with band energies, 4 runs (15 atoms, 3×3×3 k-mesh): from 11 s (bands at 179 k-points) to 25 s (bands at 320 k-points) on 16 vCPUs (Intel Xeon), summing to 73 s.", "BoltzTraP2, band interpolation and Boltzmann transport (15 atoms, 2 bands, 426 irreducible k-points): 4 s on 4 vCPUs (AMD EPYC).", "Together these used 21 vCPU-minutes."]}}